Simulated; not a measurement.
{"formula": "Cs2ZrAs2O6", "space_group": "P-3m1", "property": "effective masses", "method": {"name": "r²SCAN without spin–orbit coupling or phonons, as the bare bands' conductivity masses, averaged over each edge's carriers at 300 K", "program": "The DFT code and BoltzTraP2 26.3.1", "known_error": "In our tests against HSE06 with spin–orbit coupling, r²SCAN's mean masses were 8% off for the electrons of 12 semiconductors and 13% off for the holes of nine, which were mostly too light."}, "notes": ["A carrier's mass is the harmonic mean over directions.", "The distance to the next band is the least at one k-point, among the states within 0.1 eV of the edge.", "Coordinates of k are in the reciprocal axes of the conventional cell.", "The remaining notes are on the crystal's structure and ground state.", "The gap in r²SCAN is typically 20 to 30% too narrow, by our tests."], "structure": {"cell": {"a": 5.729, "c": 7.246}, "sites": [["Cs", "2d", "1/3", "2/3", 0.3922], ["Zr", "1a", 0, 0, 0], ["As", "2d", "1/3", "2/3", 0.9323], ["O", "6i", 0.1727, 0.8273, 0.8229]], "relaxed_in": "r²SCAN", "starting_structure": "a calculated one, made by putting other elements into a structure from the Materials Project or the Crystallography Open Database and relaxing it with the learned potential PET-OMat"}, "values": {"electron_mass_mₑ": 1.3, "electron_masses_by_direction_mₑ": {"in the ab plane": 1.1, "along c": 2.9}, "electron_density_of_states_mass_mₑ": 1.4, "effective_density_of_conduction_states_at_300_K_per_cm3": 4e+19, "conduction_bottom_at": "Γ", "distance_to_the_next_conduction_band_eV": 0.49, "hole_mass_mₑ": 2.1, "hole_masses_by_direction_mₑ": {"in the ab plane": 2.5, "along c": 1.6}, "hole_density_of_states_mass_mₑ": 6.4, "effective_density_of_valence_states_at_300_K_per_cm3": 4.1e+20, "valence_top_at": "near k = (0.44, 0.11, 0.5)", "distance_to_the_next_valence_band_eV": 0.0}, "ground_state": {"method": "r²SCAN", "program": "dft", "energy_above_hull_meV_per_atom": 28, "magnetic_order": "none"}, "run_times": {"this_property": ["r²SCAN single point with band energies, 3 runs (11 atoms, 4×4×4 k-mesh): from 8 s (bands at 1 k-point) to 13 s (bands at 10 k-points) on 4 vCPUs (Intel Xeon), summing to 34 s.", "r²SCAN single point with band energies, 4 runs (11 atoms, 4×4×4 k-mesh): from 6 s (bands at 255 k-points) to 16 s (bands at 320 k-points) on 16 vCPUs, summing to 41 s.", "BoltzTraP2, band interpolation and Boltzmann transport (11 atoms, 3 bands, 494 irreducible k-points): 14 s on 4 vCPUs (AMD EPYC).", "Together these used 14 vCPU-minutes."]}}